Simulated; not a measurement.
{"formula": "TiAg2Zn4", "space_group": "Cmmm", "property": "magnetic ground state among collinear orders", "method": {"name": "r²SCAN", "program": "dft", "known_error": "On metals with no moment on V to Ni or in an f shell in our tests, it told rightly whether a magnet has a net moment or is an antiferromagnet in 4 of 7, gave moments to 7 of 18 that have no magnetic order, and made weak magnets' moments several times too large. Its competing phases and elements may have used any of our builds. Put on one zero, their energies agreed within 0.13 meV per atom in nine of ten, but about one magnetic run in fifty ended in another state."}, "notes": ["The moments are spins alone, and a site's is that within a sphere whose radius is about 0.4 of its atom's shortest bond.", "The polarisation is averaged over about 0.1 eV.", "r²SCAN can give a metal moments that are too large, or that the real one lacks, and can choose the wrong order."], "caution": "Some of these results are doubtful; see the notes after them.", "values": {"magnetic_order": "ferromagnetic", "kind_of_order_is_decided_in_this_method": false, "net_moment_μB_per_formula_unit": 1.04, "magnetisation_T": 0.11, "site_moments_μB": {"Ti": 0.83}, "spin_polarisation_at_fermi_level_percent": 13, "list_of_orders": [{"order": "parallel spins", "energy_meV_per_magnetic_atom": 0}, {"order": "spins opposed in half of the Ti–Ti pairs at 2.81 Å, none at 2.85 Å and all at 13.63 Å", "energy_meV_per_magnetic_atom": 1.5}, {"order": "spins opposed in none of the Ti–Ti pairs at 2.81 Å, none at 2.85 Å and all at 13.63 Å", "energy_meV_per_magnetic_atom": 4.4}, {"order": "spins opposed in none of the Ti–Ti pairs at 2.81 Å, half at 2.85 Å and 1/4 at 13.63 Å", "energy_meV_per_magnetic_atom": 9.7}, {"order": "spins opposed in all of the Ti–Ti pairs at 2.81 Å, none at 2.85 Å and all at 13.63 Å (0.6 μB on Ti)", "energy_meV_per_magnetic_atom": 16.9}]}, "structure": {"cell": {"a": 2.855, "b": 27.105, "c": 2.811}, "sites": [["Ti", "2a", 0, 0, 0], ["Ag", "4j", 0, 0.2953, 0.5], ["Zn", "4i", 0, 0.1348, 0], ["Zn", "4j", 0, 0.429, 0.5]], "relaxed_in": "r²SCAN", "starting_structure": "a calculated one from the Alexandria database"}, "ground_state": {"method": "r²SCAN", "program": "dft", "energy_above_hull_meV_per_atom": 81}, "notes_on_the_results": {"notes": ["By their coarse meshes of k-points, the list's energies can be several meV off.", "The magnetic order is undecided, since the lowest states are too close to rank with confidence. One of them has opposed spins and no net moment, and the values are for another.", "This is the lowest state found from ten collinear starts. The list's distances and energies, per Ti, are from rougher runs with fewer k-points, on the structure relaxed from parallel spins. With the two compared states relaxed and with the full k-points, the best other state (spins opposed in none of the pairs at 2.81 Å, none at 2.85 Å and all at 13.63 Å) lies 0.3 meV per Ti higher. The list leaves out further states, from +24 up."]}}